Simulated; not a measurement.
{"formula": "Al2SbAs", "space_group": "P-4m2", "property": "vacancy", "of": {"defect": "Sb vacancy", "charge": 0}, "method": {"name": "r²SCAN+rVV10 supercell, relaxed in a fixed cell", "program": "dft", "known_error": "In 25 pure metals the vacancy's energy was 0.3 eV from the measured one on average and up to 1.1 eV off, and five vacancies other than O's in compounds with a gap were 0.2 to 1.1 eV too low; no alloy or metallic compound was checked, and of magnetic compounds only two oxides, whose O vacancies were 0.3 and 0.9 eV too high."}, "notes": ["It is in a supercell of 64 atoms that repeats every 11.8 Å.", "In the compound the chemical potential of Sb is at most its element's, and wherever it is lower, the vacancy costs less by as much.", "Only the neutral defect was calculated, though in a crystal with a gap a charged one may cost less.", "The values leave out spin–orbit coupling.", "The remaining notes are on the crystal's structure and ground state.", "Without spin–orbit coupling, a narrow gap in r²SCAN+rVV10 of a compound of Sb, Te, Hg or Tl can be too wide as well as too narrow.", "With spin–orbit coupling a gap in r²SCAN+rVV10 is usually too narrow, so it needn't be nearer the real one than the gap without."], "values": {"formation_energy_with_its_atom_put_in_its_element_eV": 3.36, "the_same_with_no_atom_moved_eV": 4.24, "element_as": "rhombohedral Sb (space group R-3m)", "change_of_net_moment_muB": 1.0}, "structure": {"cell": {"a": 4.177, "c": 5.92}, "sites": [["Al", "2g", 0, 0.5, 0.2692], ["Sb", "1a", 0, 0, 0], ["As", "1c", 0.5, 0.5, 0.5]], "relaxed_in": "r²SCAN+rVV10", "starting_structure": "an ordered model of a disordered alloy, made by putting other elements into a structure from the Materials Project or the Crystallography Open Database and relaxing it with the learned potential PET-OMat"}, "ground_state": {"method": "r²SCAN+rVV10", "program": "dft", "energy_above_hull_meV_per_atom": 37, "magnetic_order": "none"}, "notes_on_the_results": {"notes": ["Relaxing moves the nearest atoms: 4 Al by 0.39 Å inwards on average. The distances that shorten by 0.4 Å or more, to under 3.6 Å, are 2 Al–Al from 4.18 to 3.21 Å.", "The crystal's gap in r²SCAN+rVV10 is 1.03 eV, and the vacancy leaves 1.0 empty states in it, about 0.5 eV above the valence band. Its filled levels lie in the valence band or near it, so any electrons that it frees lie that low, which doesn't rule out a deep donor.", "The final run's finer k-points raised the vacancy's energy by 0.09 eV, which is included. A learned potential (PET-OMat) gave DFT its first guess, and found no other low minimum by pushing the atoms around this vacancy. From the undistorted crystal, DFT reached the same energy."]}, "run_times": {"this_property": ["The learned potential PET-OMat, relaxations of a supercell with a vacancy (63 atoms, 1 defect position): 25 s on 16 vCPUs (Intel Xeon).", "r²SCAN+rVV10 relaxation in a fixed cell, 5 runs (4 k-points): from 23 s (64 atoms, 4 steps) to 71 s (63 atoms, spin-polarised, 5 steps) on 16 vCPUs (AMD EPYC), summing to 3.4 min.", "r²SCAN+rVV10 single point, 6 runs (63 atoms, spin-polarised): from 26 s (4 k-points) to 63 s (3×3×3 k-mesh) on 16 vCPUs (AMD EPYC), summing to 3.6 min.", "r²SCAN+rVV10 single point (4 atoms, 432 k-points): 8 s on 4 vCPUs (AMD EPYC).", "Together these used 2.0 vCPU-hours.", "Its runs, timed or not, include those on the perfect crystal, but not any shared ones behind its element's energy."]}}